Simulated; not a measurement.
{"film": "amorphous In–Ga–Zn oxide (In:Ga:Zn = 10:1:1)", "defect": "one added O", "series": "Added O atoms in amorphous In–Ga–Zn oxide (In:Ga:Zn = 10:1:1), from site to site", "method": "Plane-wave PAW DFT in our DFT code, at the one k-point (¼, ¼, ¼) and at the film's own fixed lattice. r²SCAN found the structures, with the middle of a smooth cutoff at 330 eV in the searches and then at 540 eV. HSE06, DD-PBE0 and HISS are single points at those structures, at 510 eV. DD-PBE0 has 1/ε∞ = 0.25 of exact exchange, by the film's calculated ε∞, and HISS is a double range-separated hybrid. An even number of electrons was relaxed without spin, and then tested for a lower magnetic state in r²SCAN, but in the hybrids only at a peroxide's saddles with a narrow gap. \"HSE06, relaxed\" is no single point, but has each structure converged again in HSE06. At each charge DFT relaxed starting structures about the site. Where a first round of those gave a form of the wanted sort, with an even number of electrons, a learned potential proposed more. The lowest form of that sort was taken, which needn't be the lowest in the cell. Where hops were searched, it then settled, step by step, into any lower minimum that it reaches with its charge kept, either over less than 0.2 eV or, if that minimum is no hop away, by a way no higher than its lowest hop. The film wasn't annealed about it. At −2 the added O is an oxide ion like the rest, and is taken to be the one that is left over when all O are matched to the perfect film's sites by the least movement. At 0 two O are bonded, as a peroxide. The first starts lay within about 3.5 Å of the chosen O, and were followed wherever they relaxed to. The charge −1, which has one hole within 4.2 Å of the added O, was searched from their forms. A single hole counts as trapped if two atoms have at least 0.45 of its spin in r²SCAN, by Hirshfeld's moments. r²SCAN tends to spread a hole, and to distort the film too little about it. It may find none where a hybrid would, and the hybrids' single points may bind one too weakly. That, or a missed form, would make the correlation energy U too low. So a hole was also relaxed in HSE06 directly, with the metals pushed back from one O near the defect, and the spin set there. It began from r²SCAN's lowest minimum, or from the form with no hole, and r²SCAN's starts may include its result. In \"HSE06, relaxed\", levels and comparisons between sites take the lower of the two forms, unless that hole went over 4.2 Å away. Where it's over 0.1 eV the lower, those comparisons leave out the other methods' values that involve this charge, as a film's means always do. They leave out those values in every method where HSE06's hole didn't stay at the defect, and r²SCAN's lies over 0.2 eV above one that spread or went elsewhere. A formation energy has the Fermi level at the same method's conduction edge, counts O from ½O₂ at rest, and has Kumagai and Oba's correction for a charge's images. A level (q/q′) is the Fermi level at which those charges' lowest forms tie. Unless they say otherwise, levels are counted from the same method's conduction edge in the perfect cell, with its atoms at rest, so a positive one is in the band. The valence edge is that cell's highest filled level, and a level under it means that the holes would rather be in the band. Two charges' forms may lie at different places, and what is calculated from both then includes the energy of that move. The edges are from a 2×2×2 mesh through Γ. Electrons that spread over more than a quarter of the atoms are the band's, and give no value. Atoms' charges and spins, lengths and harmonic wavenumbers are r²SCAN's, the last with all but the defect's own atoms held. A free energy adds the ideal gases, those atoms' modes and an O₂'s spin states, less the chosen O's three modes for each O of the film that those atoms include or replace, and no other change in the film's vibrations or edges. To see whether the glass itself had relaxed, each of r²SCAN's forms was undone and relaxed, which can miss a gain. A form one hop away wasn't, and may include one. It's the end of a hop that was recorded, and others may end lower. In, Ga and Zn count as bonded to O, F or N within 2.65, 2.35 and 2.5 Å, and to Cl within 0.35 more. Two anions are bonded within 2.1 Å, or 2.3 with Cl. A metal's count of O leaves out an added O₂. Its bond to O is broken or made if it passes that length by 0.15 Å on both sides. Coordinates are in Å from the middle of the defect's anions, or from the O that has most of a lone hole, as are a form's distances to the chosen site and to other forms. The film's change leaves out any atom that is added or taken out, with its bonds.", "film's_making": "The film is modelled by 7 cubic, periodic and stoichiometric cells of 177 atoms, with no surface and no hydrogen of their own. A learned potential cooled each from a melt, at 30 K/ps from 1,900 to 700 K, at no pressure. Most compositions were cooled more slowly, but those like this one then tend to crystallise. 1 more of this film's cells was dropped for beginning to crystallise. r²SCAN relaxed the cells to zero pressure, though a cube keeps a shear stress of about 1 GPa, and aged them: it put a vacancy (neutral, and +2) or a proton at each O, or a hydride beside each metal atom, relaxed, undid that and relaxed again, and kept any form that was over 0.04 eV lower with no O–O or metal–metal bond. A wider search can still find lower ones. A sputtered or ALD film isn't made so, and its structure may differ.", "known_errors": "At 30 sites of ten such defects in three compositions, r²SCAN's search was repeated with up to twice the starts and other random shakes. Of their 55 forms, 51 kept their energy within 0.05 eV. The other four differed by 0.3 to 0.5 eV (20 to 35% of r²SCAN's mean gap), two each way, so a search can miss a lower form. In cells four times as large, relaxed again in r²SCAN at the lower cutoff and with no new search, 55 formation energies moved by 0.13 eV, and 39 levels by 0.12 (root mean squares; both about 9% of that gap). Those of charged added O, of two holes and of two trapped electrons moved by up to 0.5. At the same structures, 16 r²SCAN levels differed in VASP by 0.04 eV, and 47 formation energies by 0.08 (root mean squares; 3 and 6% of that gap). From each method's conduction edge, 27 two-electron levels of added O, and of N, F or Cl in an O's place, lay on average 0.60 eV higher in r²SCAN than in the RPA with G₀W₀'s edge, and 0.42 higher in HSE06 (20 and 14% of G₀W₀'s gap). DD-PBE0's and HISS's differed from the RPA's by 2 and 4% of it (root mean squares).", "lab_check": "No energy or level of this defect in an amorphous film was compared with a measurement, so those and their trends with composition are unchecked. We found no sound measured energy of a peroxide of In, Ga or Zn. In crystals, the enthalpies of making Li₂O₂, SrO₂ and BaO₂ from their metals' oxides and O₂ were compared with measured ones, at 298 K and with r²SCAN's harmonic modes. HSE06's were too high by 0.29 eV for each added O (a root mean square; 49% of their size), which misses our bar of 0.2 eV, DD-PBE0's by 49%, HISS's by 41% and r²SCAN's by 27%. HSE06's changes between metals were off by 17% of the measured changes, within our bar of 50%. HSE06's gap of amorphous InGaZnO₄ is 21% under measured ones, and DD-PBE0's and HISS's are 8 to 9% over.", "cell": {"atoms": "In60 Ga6 Zn6 O105", "side_Å": 13.31, "film's_density_g/cm³": 6.57}, "site": "cell 2, site 77, an O that was chosen at random, apart from its cell's others", "cell's_gap_eV": {"r²SCAN": 1.1, "HSE06": 2.11, "DD-PBE0": 2.8, "HISS": 3.0, "HSE06, relaxed": 2.17}, "calculated_static_permittivity_in_the_correction": 14.6, "charges": [{"charge": "0", "starting_structures": "51", "it_is": "a peroxide ion", "bonds": ["O–O at 1.472 Å"], "its_anions": [{"atom": "O", "its_metals_(and_how_many_O_each_has)": "Zn at 2.10 Å (5 O), In at 2.28 Å (5 O)", "Bader_charge_e": -0.67}, {"atom": "O", "its_metals_(and_how_many_O_each_has)": "In at 2.18 Å (6 O), In at 2.19 Å (5 O), In at 2.37 Å (6 O)", "Bader_charge_e": -0.73}], "from_the_chosen_site_Å": 3.9, "film's_change": {"furthest_move": "O by 0.80 Å", "move_over_0.5_Å": "3 O", "bonds_broken": "2 In–O and 2 Zn–O", "bonds_made": "1 In–O"}, "atoms_within_3.5_Å_xyz": "O -0.50 0.48 -0.25; O 0.50 -0.48 0.25; Zn -0.88 0.26 -2.31; In 2.51 0.12 -0.36; In 0.43 -0.94 2.38; O -0.22 -1.54 -2.17; In -0.26 -2.66 -0.29; In -2.51 1.14 0.59; O -1.45 -1.99 1.48; O 1.94 2.08 -0.59; O -1.19 2.73 1.02; In 0.08 3.06 -0.84; O 0.77 1.09 2.91; O -1.40 2.14 -2.02; O 1.15 -2.78 1.47", "its_own_atoms'_wavenumbers_cm⁻¹": [855, 497, 395, 351, 292, 259], "highest_filled_Kohn–Sham_level,_where_it's_over_the_valence_edge_and_lies_at_the_defect,_from_the_conduction_edge_eV": {"HSE06, relaxed": -1.9}, "formation_energy_eV": {"r²SCAN": 0.81, "HSE06": 1.07, "DD-PBE0": 1.06, "HISS": 0.99, "HSE06, relaxed": 1.05}, "to_add_for_a_free_energy_eV": {"against": "0.2 bar of O₂"}}, {"charge": "−1", "starting_structures": "9", "its_anions": [{"atom": "O", "its_metals_(and_how_many_O_each_has)": "Ga at 1.97 Å (5 O), In at 2.14 Å (6 O), In at 2.20 Å (6 O), In at 2.20 Å (7 O)", "Bader_charge_e": -1.31}], "atoms_with_at_least_0.1_of_the_hole's_spin": [{"atom": "O", "its_metals_(and_how_many_O_each_has)": "Zn at 1.98 Å (4 O), In at 2.23 Å (6 O), Zn at 2.40 Å (4 O), In at 2.50 Å (6 O)", "Bader_charge_e": -1.04, "spin": 0.46, "is_the_defect's_own_atom": false}, {"atom": "O", "its_metals_(and_how_many_O_each_has)": "In at 2.07 Å (5 O), In at 2.12 Å (6 O)", "Bader_charge_e": -1.02, "spin": 0.43, "from_the_first_Å": 2.33, "is_the_defect's_own_atom": false}], "from_the_chosen_site_Å": 2.61, "film's_change": {"furthest_move": "O by 1.34 Å", "move_over_0.5_Å": "7 O, 1 In and 2 Zn", "bonds_broken": "5 In–O and 3 Zn–O", "bonds_made": "2 In–O and 1 Zn–O"}, "atoms_within_3.5_Å_xyz": "O 0.00 0.00 0.00; Ga -0.92 -1.48 0.92; In 1.28 -1.12 -1.30; In -1.87 0.59 -1.01; In 1.07 1.93 0.00; O 0.25 -2.58 -0.09; O -2.50 -0.56 0.65; O 2.60 0.43 -0.26; O -0.59 2.17 -1.50; O -0.74 -0.41 -2.58; O 0.31 1.91 2.03; O -0.27 -1.35 2.68; Zn 0.01 0.51 3.37", "formation_energy_eV": {"r²SCAN": 0.8, "HSE06": 1.04, "DD-PBE0": 0.73, "HISS": 0.58, "HSE06, relaxed": 1.01}, "of_which_the_images'_correction_in_r²SCAN_eV": 0.07, "the_hole_as_it_relaxed_in_HSE06_directly,_with_that_method's_lengths_and_spins": {"its_anions": [{"atom": "O", "its_metals_(and_how_many_O_each_has)": "Ga at 1.98 Å (5 O), In at 2.12 Å (5 O), In at 2.20 Å (7 O), In at 2.22 Å (6 O)"}], "atoms_with_at_least_0.1_of_the_hole's_spin": [{"atom": "O", "its_metals_(and_how_many_O_each_has)": "Zn at 1.99 Å (4 O), In at 2.22 Å (6 O), Zn at 2.42 Å (4 O), In at 2.54 Å (6 O)", "spin": 0.52, "is_the_defect's_own_atom": false}, {"atom": "O", "its_metals_(and_how_many_O_each_has)": "In at 2.05 Å (5 O), In at 2.11 Å (6 O)", "spin": 0.4, "from_the_first_Å": 2.26, "is_the_defect's_own_atom": false}], "from_the_chosen_site_Å": 2.65, "from_the_other_charges'_forms_Å": {"0": 5.4, "−2": 0.1}, "film's_change": {"furthest_move": "O by 1.35 Å", "move_over_0.5_Å": "7 O, 2 In and 2 Zn", "bonds_broken": "5 In–O and 3 Zn–O", "bonds_made": "2 In–O and 1 Zn–O"}, "formation_energy_eV": {"HSE06, relaxed": 1.01}}}, {"charge": "−2", "starting_structures": "39", "it_is": "an oxide ion", "its_anions": [{"atom": "O", "its_metals_(and_how_many_O_each_has)": "Ga at 1.97 Å (5 O), In at 2.12 Å (6 O), In at 2.18 Å (7 O), In at 2.28 Å (6 O)", "Bader_charge_e": -1.31}], "from_the_chosen_site_Å": 2.64, "film's_change": {"furthest_move": "O by 1.30 Å", "move_over_0.5_Å": "4 O", "bonds_broken": "3 In–O and 2 Zn–O", "bonds_made": "1 In–O and 1 Zn–O"}, "atoms_within_3.5_Å_xyz": "O 0.00 0.00 0.00; Ga -0.93 -1.42 1.00; In 1.32 -1.15 -1.21; In 1.08 1.90 0.04; In -1.95 0.64 -0.98; O 0.27 -2.57 0.02; O -2.45 -0.40 0.84; O 2.64 0.39 -0.19; O -0.56 2.17 -1.45; O -0.81 -0.36 -2.56; O 0.35 1.86 2.08; O -0.21 -1.34 2.73; O 1.98 -0.01 -2.87; Zn -0.01 0.51 3.45", "its_own_atoms'_wavenumbers_cm⁻¹": [531, 493, 375], "formation_energy_eV": {"r²SCAN": 0.23, "HSE06": 0.15, "DD-PBE0": -0.46, "HISS": -0.85, "HSE06, relaxed": 0.09}, "of_which_the_images'_correction_in_r²SCAN_eV": 0.31, "to_add_for_a_free_energy_eV": {"against": "0.2 bar of O₂", "100 °C": 0.4}}], "between_the_charges'_forms_in_r²SCAN_Å": {"0 and −1": 5.3, "0 and −2": 5.3, "−1 and −2": 0.1}, "levels_from_the_conduction_edge_eV": {"(0/−2)": {"r²SCAN": -0.29, "HSE06": -0.46, "DD-PBE0": -0.76, "HISS": -0.92, "HSE06, relaxed": -0.48}, "(0/−1)": {"r²SCAN": -0.02, "HSE06": -0.03, "DD-PBE0": -0.33, "HISS": -0.41, "HSE06, relaxed": -0.04}, "(−1/−2)": {"r²SCAN": -0.57, "HSE06": -0.88, "DD-PBE0": -1.19, "HISS": -1.42, "HSE06, relaxed": -0.92}}, "those_levels_over_the_valence_edge_eV": {"(0/−2)": {"r²SCAN": 0.8, "HSE06": 1.65, "DD-PBE0": 2.04, "HISS": 2.08, "HSE06, relaxed": 1.7}, "(0/−1)": {"r²SCAN": 1.08, "HSE06": 2.08, "DD-PBE0": 2.47, "HISS": 2.58, "HSE06, relaxed": 2.13}, "(−1/−2)": {"r²SCAN": 0.53, "HSE06": 1.22, "DD-PBE0": 1.61, "HISS": 1.57, "HSE06, relaxed": 1.26}}, "correlation_energy_U,_the_second_electron's_level_less_the_first's_eV": {"r²SCAN": -0.55, "HSE06": -0.85, "DD-PBE0": -0.86, "HISS": -1.01, "HSE06, relaxed": -0.87}, "stablest_of_these_charges_at_the_conduction_edge,_before_any_hop": {"r²SCAN": "−2", "HSE06": "−2", "DD-PBE0": "−2", "HISS": "−2", "HSE06, relaxed": "−2"}, "those_methods_agree_on_it": true, "notes": ["At charge −1, the film doesn't go back once the defect is undone, but in r²SCAN stays 0.08 eV over where it began.", "At charge −2, the film doesn't go back once the defect is undone, but in r²SCAN stays 0.08 eV over where it began."], "note_on_the_runs": "A run of rough relaxations has up to four, with the time of all and the steps of the longest.", "run_times": ["rough r²SCAN relaxations of a search, in our DFT code, 39 runs (177 to 178 atoms): 189 to 2,218 s each on 4 vCPUs (AMD EPYC, Intel Xeon).", "relaxations with a learned potential, and not DFT, 2 runs (178 atoms): 6 to 8 s each on one shared H100.", "r²SCAN relaxation and single point, in our DFT code, 6 runs (177 to 178 atoms): 234 to 1,815 s each on 8 vCPUs (AMD EPYC, Intel Xeon).", "single points in HSE06, DD-PBE0, HISS, with the search for lower states, in our DFT code, 3 runs (178 atoms): 42 to 118 s each on one H100.", "HSE06 relaxation and single point, in our DFT code, 4 runs (178 atoms): 32 to 70 s each on one H100.", "r²SCAN force constants by finite differences, in our DFT code, 3 runs (177 to 178 atoms): 227 to 1,393 s each on 8 vCPUs (AMD EPYC, Intel Xeon).", "the molecule O₂ in each method, in our DFT code (2 atoms): 82 s on one H200.", "rough r²SCAN relaxations of a search, in our DFT code (177 atoms): 32 s on 8 vCPUs (AMD EPYC).", "single points in HSE06, DD-PBE0, HISS, with the search for lower states, in our DFT code (177 atoms): 40 s on one H200.", "HSE06 relaxation and single point, in our DFT code (177 atoms): 27 s on one H200.", "single points in r²SCAN, HSE06, DD-PBE0, HISS, with the search for lower states, in our DFT code (177 atoms): 156 s on one H200.", "single points in HSE06, with the search for lower states, in our DFT code (177 atoms): 43 s on one H200."]}